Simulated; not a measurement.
{"formula": "TaWB", "space_group": "Cmcm", "property": "optical response and colour of a metal", "method": {"name": "r²SCAN", "program": "dft", "known_error": "In our tests on 21 metals, its reflectance near 633 nm missed the measured one by 4 percentage points in the median, but by 19 to 28 in copper, TiN and AuAl₂, and in an earlier test by 38 in VN."}, "notes": ["The spectrum is that of independent particles, without local fields or spin–orbit coupling. The free electrons' damping isn't calculated, but taken as 0.1 eV. The transitions between bands are smeared by 0.1 eV, and their lifetimes, which would smooth peaks and dips, are left out.", "A reflectance is a flat surface's at normal incidence, and the colour is that of its mirror reflection in daylight. They and ε are means over polarisations. The film is free-standing and has that mean ε, and the sunlight is AM1.5G. The sphere is far smaller than the wavelength, and a value for a range is a mean over photon energy.", "The lowest plasmon is taken as the first energy at which ε₁ rises through zero with an ε₂ under 2, or under 5 if that zero is sharp."], "values": {"unscreened_plasma_energy_of_free_electrons_eV": 4.68, "least_unscreened_plasma_energy_over_polarisations_eV": 4.51, "polarisation_of_plasmon_and_onset": "none, as they are those of the mean ε", "lowest_plasmon_eV": null, "interband_onset_eV": null, "reflectance_percent": {"450 nm": 50, "550 nm": 51, "633 nm": 53, "650 nm": 53}, "permittivity_at_633_nm": {"ε1": 5.1, "ε2": 23}, "interband_ε2": {"0.5 eV": 48, "0.75 eV": 45, "1 eV": 37, "1.25 eV": 29, "1.5 eV": 25, "2 eV": 23, "3 eV": 18, "5 eV": 16}, "colour_CIELAB": {"L*": 77, "a*": 1, "b*": 2, "C*": 2}, "sunlight_absorbed_by_an_opaque_piece_percent": 43, "daylight_through_a_10_nm_film_percent": 21, "width_of_hyperbolic_range_eV": 0.0, "absorption_of_a_small_sphere_in_water_um2_per_um3": {"400 to 700 nm": 11, "700 to 1350 nm": 4.9}, "mean_interband_ε2_from_800_to_2500_nm": 36}, "structure": {"cell": {"a": 3.253, "b": 14.91, "c": 3.17}, "sites": [["Ta", "4c", 0, 0.0858, 0.25], ["W", "4c", 0, 0.2997, 0.25], ["B", "4c", 0, 0.4649, 0.25]], "relaxed_in": "r²SCAN", "starting_structure": "a calculated one from the Alexandria database"}, "ground_state": {"method": "r²SCAN", "program": "dft", "energy_above_hull_meV_per_atom": 21, "magnetic_order": "none"}, "notes_on_the_results": {"notes": ["The free electrons' plasma energy is 4.68 eV (4.5 along a, 4.8 along b and 4.7 along c). The mean ε₁ first rises through zero at 1.31 eV, but with an ε₂ of 28 that is too damped to count as a plasmon. The mean ε has no plasmon up to 24 eV.", "The mean ε₂ of the transitions between bands is already over 1 at 0.3 eV, the lowest energy that is looked at, so no onset is given.", "At 633 nm, depending on the polarisation, it reflects 52% along a, 54% along b and 53% along c, a contrast of 2 points.", "The absorption of a small sphere of it in water has no strong, clear peak between 0.5 and 5 eV, but rises to 29 μm² per μm³ by 5 eV. The sphere's plasmon needs ε₁ near −3.5 and a small ε₂.", "From 5.12 eV to 5.98 eV, ε₁ is negative for one polarisation and positive for another, and that is the widest of several such stretches. But to count as hyperbolic it has to be larger in size than ε₂ in both, and no such range is 0.05 eV wide. Within that stretch it comes nearest at 5.34 eV, where ε is −2.3 + 18i along a, 1.8 + 14i along b and −1.3 + 16i along c.", "The remaining notes are on the crystal's structure and ground state.", "Spin–orbit coupling takes the ground state's density of states at the Fermi level from 0.29 to 0.23 per eV per atom."]}, "run_times": {"this_property": ["r²SCAN single point with independent-particle optics (6 atoms, 800 k-points, 77 bands, k·p interpolation between the k-points): 59 s on 4 vCPUs (AMD EPYC)."]}}